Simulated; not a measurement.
{"fragment": "cyclo[CH2CH2CH2CH2CH2]", "formula": "C5H10", "face": "Al₃Ti(110)", "about": "Part of a network of reactions for the thermal atomic layer deposition of Al3Ti on itself. The slab was cut from the crystal at rev-vdW-DF2's lattice (a = 3.833, c = 8.610 Å), and is 8.1 Å thick, with its lowest 57% of atoms held and Al outermost. In rev-vdW-DF2 it had the lowest surface energy of 23 endings of 9 low-index faces that aren't polar, each in its smallest cell, at chemical potentials midway between those of the film's equilibria with its two neighbouring solids. In rev-vdW-DF2's tests of this slab with Cl, CO and an adatom, a finer k-mesh than the energies' moved an energy of adsorption by up to 0.03 eV (1.9%), a wider cell (where the site was the same) by 0.007 eV (0.5%), and more held layers by 0.07 eV (4.5%), where the percentages are of those energies' mean size.", "method": "Plane-wave PAW DFT. rev-vdW-DF2 made the structures and vibrations, from starts that learned potentials proposed, and r²SCAN+rVV10, optB88-vdW and RPBE are single points on those structures. optB88-vdW is close kin to rev-vdW-DF2, so their agreement shows little, and RPBE has no dispersion, so it binds large fragments too weakly. A star marks what is adsorbed. Each fragment is alone in its cell on a clean face, where a film that grows is crowded and rough. Energies are electronic, with no zero-point energy unless they say so. The slab is Al66Ti18, with its lowest 48 atoms held, in a cell of 1.40 nm² by 25 Å, with a dipole correction. Its k-mesh is 2×2 shifted for structures and 3×3 shifted for energies, which are extrapolated from a Gaussian smearing of 0.2 eV. Each energy had a search for lower electronic states. rev-vdW-DF2's also tested for a magnet, and the other methods have spin only where it found one. Free molecules and solids were relaxed in rev-vdW-DF2 too, in cells and meshes of their own, and each method has one cutoff for them and the slab. Atoms count as bonded within 1.22 times the sum of their covalent radii plus 0.1 Å, and hollows of different stacking aren't told apart. Wavenumbers are with the slab held still, so by the reduced mass the stretch of a bond to one of its atoms is too low, by up to about half where that atom is much the lighter.", "search": "The learned potential PET-MAD relaxed 112 starts, which were made by docking it at random sites. It then tried 96 changes to the lowest. Another learned potential relaxed 144 more starts. DFT relaxed 5 of the proposed structures.", "known_errors": ["Against 9 binding energies of H, O and small molecules on Ru, Rh and Ir, derived from measurements, the mean absolute error was 0.33 eV (29% of the mean size) in rev-vdW-DF2, 0.49 (43%) in r²SCAN+rVV10, 0.33 (29%) in optB88-vdW and 0.29 (25%) in RPBE. In rev-vdW-DF2, all of them were too strong. RPBE's error is mostly that of NH₃ and two alkanes, which it binds too weakly or not at all. In rev-vdW-DF2, 7 differences between them of over 0.2 eV (0.61 on average) were 25% off, and 100% had the right sign. So rev-vdW-DF2 missed our pass mark (0.2 eV and 25%, with differences under 50% off and 85% right in sign). Trends between faces are barely tested. No measured case had a halogen, a precursor or a large ligand, or was on Mo or a compound.", "A random 75 early fragments were searched again, about three times as hard and from another seed. In rev-vdW-DF2 that found a state over 0.1 eV lower (3% of a mean formation energy) in 6 of them, by at most 0.8 eV. The larger ones among them had had about 50 to 65 starts on PET-MAD, where later ones have 112."], "adsorption_energy_eV": {"reaction": "cyclo[CH2CH2CH2CH2CH2](g) → cyclo[CH2CH2CH2CH2CH2]*", "rev-vdW-DF2": -0.39, "r²SCAN+rVV10": -0.37, "optB88-vdW": -0.46, "RPBE": 0.16, "range": "0.62 eV, 180% of their mean size (0.09 eV without RPBE)", "signs": "differ, but only by RPBE's"}, "formation_energy_eV": {"reaction": "5 CH4(g) → cyclo[CH2CH2CH2CH2CH2]* + 5 H2(g)", "rev-vdW-DF2": 3.07, "r²SCAN+rVV10": 3.56, "optB88-vdW": 3.01, "RPBE": 4.26, "range": "1.25 eV, 36% of their mean size (0.55 eV without RPBE)", "signs": "agree"}, "desorption": {"about": "Whole, by detailed balance with an ideal gas, assuming that every collision sticks with no barrier, on 15 sites a nm². It may react sooner. The adsorbate's atoms vibrate harmonically on a rigid slab, with imaginary modes and those under 50 cm⁻¹ raised to that, which understates the entropy of what is loosely bound.", "°C": [200, 300, 400], "rev-vdW-DF2_zero_point_change_on_adsorbing_eV": -0.0, "free_energy_of_adsorption_at_10_Pa_eV": {"rev-vdW-DF2": [0.75, 0.97, 1.2], "r²SCAN+rVV10": [0.77, 0.99, 1.21], "optB88-vdW": [0.67, 0.9, 1.12]}, "log10_rate_constant_per_s": {"rev-vdW-DF2": [11.9, 12.5, 12.9], "r²SCAN+rVV10": [12.2, 12.7, 13.0], "optB88-vdW": [11.1, 11.8, 12.3], "range": [1.1, 0.9, 0.7]}, "unbound_at_this_structure_or_too_weakly_bound_for_a_rate_in": ["RPBE"]}, "in_rev-vdW-DF2": {"bonded": "no bond to the slab", "bonds_to_the_slab_Å": "none, and the nearest contact is 2.73 Å", "own_bonds_Å": {"C1–C4": 1.54, "C4–C7": 1.53, "C7–C10": 1.53, "C1–C13": 1.55, "C10–C13": 1.54}, "bader_charge_e": -0.09, "bader_charges_e": {"C1": 0.03, "C4": 0.04, "C7": 0.03, "C10": 0.04, "C13": 0.03}, "work_function_eV": {"clean": 4.3, "with_it": 4.18}, "largest_move_of_a_slab_atom_Å": 0.01, "wavenumbers_cm-1": "22 35 49 55 67 70 85 265 533 601 736 797 844 872 885 893 938 968 1015 1029 1134 1162 1174 1194 1237 1261 1269 1289 1298 1301 1424 1429 1432 1438 1456 2853 2891 2920 2922 2934 2956 2972 2977 2980 2994", "structure_Å": "C1 0.00 0.00 3.63; H2 -0.42 0.65 4.41; H3 -0.08 0.56 2.68; C4 1.48 -0.35 3.90; H5 2.17 0.39 3.49; H6 1.66 -0.41 4.99; C7 1.64 -1.75 3.29; H8 1.71 -1.66 2.18; H9 2.54 -2.28 3.63; C10 0.33 -2.45 3.67; H11 0.39 -2.79 4.71; H12 0.12 -3.34 3.05; C13 -0.75 -1.36 3.51; H14 -1.23 -1.44 2.52; H15 -1.55 -1.46 4.26"}, "run_times": ["a search for a fragment's poses with the learned potential PET-MAD (99 atoms): 522 s on 16 vCPUs (AMD EPYC).", "relaxations with a learned potential, and not DFT (99 atoms): 21 s on one shared H100.", "rev-vdW-DF2 relaxation of a slab, 6 runs (84 to 99 atoms): 22 to 375 s each on 16 vCPUs (AMD EPYC, Intel Xeon).", "rev-vdW-DF2 single point on a slab, with a search for lower electronic states, 3 runs (84 to 99 atoms): 16 to 228 s each on 16 vCPUs (AMD EPYC).", "r²SCAN+rVV10 single point on a slab, with a search for lower electronic states, 2 runs (84 to 99 atoms): 87 to 116 s each on 16 vCPUs (AMD EPYC).", "optB88-vdW single point on a slab, with a search for lower electronic states, 2 runs (84 to 99 atoms): 23 to 67 s each on 16 vCPUs (AMD EPYC, Intel Xeon).", "RPBE single point on a slab, with a search for lower electronic states, 2 runs (84 to 99 atoms): 21 to 36 s each on 16 vCPUs (AMD EPYC).", "rev-vdW-DF2 force constants of an adsorbate by finite differences in the DFT code, 3 runs (99 atoms): 381 to 528 s each on 16 vCPUs (AMD EPYC, Intel Xeon)."]}